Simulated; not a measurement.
{"formula": "ScSe2", "space_group": "C2/m", "property": "point defect", "of": {"defect": "S on Se's site", "site": ["Se", "4i", 0.1872, 0, 0.7228]}, "method": {"name": "r²SCAN supercell at one k-point, searched from several starting structures in PBEsol, corrected for its size, and set against HSE06's band edges", "program": "VASP 6.6.1, with our DFT code for the band edges and the permittivity, and pydefect 0.10.1 for the correction"}, "caution": "Some of these results are doubtful; see the notes after them.", "values": {"host_band_gap_eV": 0.9, "stable_charges": [0], "transition_levels": [], "formation_energy_with_fermi_level_at_valence_band_top_eV": {"0": 0.08, "-2": 2.06}, "formation_energy_with_fermi_level_in_mid_gap_eV": 0.08, "growth_for_these_energies": {"favours_the_defect": "most", "chemical_potentials_from_elements_at_0_K_eV": {"S": -0.38, "Se": 0.0}, "in_equilibrium_with": ["the phases into which the crystal would decompose, in its place", "solid Sc₂Se₃ from the Materials Project", "solid Sc₂S₃ from the Materials Project"]}}, "structure": {"cell": {"a": 14.258, "b": 3.891, "c": 5.368, "beta": 99.61}, "sites": [["Sc", "4i", 0.1761, 0, 0.2168], ["Se", "4i", 0.1872, 0, 0.7228], ["Se", "4i", 0.459, 0, 0.7884]], "relaxed_in": "r²SCAN", "starting_structure": "a calculated one from the Alexandria database"}, "ground_state": {"method": "r²SCAN", "program": "our DFT code", "energy_above_hull_meV_per_atom": 58, "magnetic_order": "none"}, "notes_on_the_results": {"notes": ["Charges from +2 to −2 were calculated, in a supercell of 48 atoms whose images lie 9.5 Å apart. There, at one mean-value k-point, away from Γ, VASP relaxed 16 defect structures with PBEsol, and then, with r²SCAN, the best at each charge that the defect held. A relaxation stops, often at its first step in the second functional, once it is predicted to gain under 4 meV more in the first or 8 meV in the second, and that gain is counted. One that runs out of steps may have up to 50 meV left. The size correction (after Kumagai and Oba) uses a static permittivity of 12 to 24 by axis. Of two sites it is on the one that is lowest at a charge of 0, by 0.18 eV in PBEsol. Its other charges were started only there, and on another site its levels may differ.", "Aligned by the mean electrostatic potential, HSE06's valence-band top lies 0.21 eV below r²SCAN's, and its conduction-band bottom 0.27 eV above r²SCAN's, whose gap is 0.41 eV with the supercell's settings. Unless it is said below, a deep level stays put while those edges move, so its depth changes by that edge's shift.", "The defect is neutral at every Fermi level, with no level in the gap. No negative state was found to be stable in the gap (though the crossing (0/−2) lies only 0.09 eV inside the conduction band).", "At a charge of 0, it has 4 Sc at 2.60 to 2.65 Å, where Se had 4 Sc at 2.68 to 2.73 Å.", "These energies put the crystal 58 meV per atom above its competing phases of other formulas, so it is taken as level with them, which narrows the chemical potentials' range or fixes them.", "No growth is in equilibrium with so unstable a crystal. Its own atoms' chemical potentials are on average 0.06 eV higher than those that are used, and one element's may be many times that, which would shift the formation energies, but not the levels.", "At a charge of −2, where it isn't stable, the last carriers may be the band's own, which only so small a cell holds near the defect. An electron that might trap itself beside it wasn't sought. Only the nearest neighbours are listed, so longer bonds may be left out.", "The remaining notes are on the crystal's structure and ground state.", "In r²SCAN, a gap as narrow as this crystal's is often half the real one, or less."], "on_the_method": {"known_error": "This sort of defect wasn't checked systematically, but donors' levels deeper than 0.1 eV were 0.4 eV from measured ones on average, and anion vacancies' 0.6 eV; formation energies were 0.5 eV off for Schottky and Frenkel pairs, nearly all in halides, and a like calculation of neutral oxygen vacancies was 0.8 eV off."}}, "run_times": {"this_property": ["Our DFT code, r²SCAN single point (6 atoms, 72 k-points): 6 s on 4 vCPUs (AMD EPYC).", "Our DFT code, HSE06 single point with band energies (6 atoms, 135 k-points, bands at 6 k-points): 2.0 min on 16 vCPUs (AMD EPYC).", "Our DFT code, r²SCAN single point with band energies (6 atoms, 144 k-points, bands at 4 k-points): 7 s on 4 vCPUs (AMD EPYC).", "Our DFT code, r²SCAN DFPT Γ-point phonons, permittivity and Born charges with their ground state (6 atoms, 162 k-points, further k-points of its own for the field's response): 33 s on 16 vCPUs (AMD EPYC).", "pydefect, finite-size charge corrections, 14 runs: 2 to 3 s each on 4 vCPUs (AMD EPYC), summing to 32 s.", "Its runs, timed or not, include those on the perfect crystal, and any on an element, but not those behind its hull of competing phases."]}}